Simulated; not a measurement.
{"formula": "CuMnF6", "space_group": "P-1", "property": "magnetic ordering temperature, exchange couplings and magnons", "method": {"name": "r²SCAN+U (U = 3 eV on Cu and 1.7 eV on Mn) fit to collinear orders' energies, with a classical Monte Carlo", "program": "The DFT code and UppASD 6.0.2", "known_error": "On oxides and fluorides with a U it was mostly too low, and came within a quarter of the measured ordering temperature for 7 of 9 in our first test but only 1 of 11 in a second, where it gave 0.1 to 2 times the measured one, and it was far too high for a ferromagnetic iodide."}, "notes": ["The couplings are from the energies of collinear orders, with the relaxed crystal held. 24 runs were made, in cells of up to 32 atoms. The k-meshes have 30 to 60 points.", "The Curie–Weiss temperature is much rougher than an ordering temperature, and can have the wrong sign where couplings compete.", "With a U the couplings and magnons may still be too strong. Classical spins order too low, which can hide that in the temperature.", "The remaining notes are on the crystal's structure and ground state.", "In our tests on five chlorides and bromides, the gap in r²SCAN with a U was up to 1.5 eV too narrow. We have tested no fluoride, whose gap may be several eV too narrow.", "r²SCAN+U can choose the wrong magnetic order, or give one to a crystal that really has none.", "Where Cu is beyond divalent, the gap and the moments can be false: r²SCAN with a U gave both to LaCuO₃, whose films are paramagnetic metals (Wang et al., arXiv:2504.07369, 2025).", "With a U, an order of the d orbitals can distort a crystal far more than it really does."], "caution": "The crystal's structure or ground state is in some doubt; see the notes after the results.", "values": {"neel_temperature_K": null}, "structure": {"cell": {"a": 4.865, "b": 4.902, "c": 5.193, "alpha": 91.98, "beta": 116.09, "gamma": 119.06}, "sites": [["Cu", "1a", 0, 0, 0], ["Mn", "1g", 0, 0.5, 0.5], ["F", "2i", 0.1294, 0.8732, 0.7444], ["F", "2i", 0.1354, 0.7313, 0.2671], ["F", "2i", 0.4622, 0.6007, 0.7344]], "relaxed_in": "r²SCAN+U (U = 3 eV on Cu and 1.7 eV on Mn)", "starting_structure": "a calculated one from the Alexandria database"}, "ground_state": {"method": "r²SCAN+U", "program": "dft", "energy_above_hull_meV_per_atom": 0, "magnetic_order": "antiferromagnetic"}, "notes_on_the_results": {"notes": ["Without a U, this fit gave KCuF₃ five times its measured temperature, so with spins on Cu none of the figures below is given as a value.", "They are fitted to E = −Σ J e·e over pairs of unit vectors, so a positive J favours parallel spins. There are 16 couplings, out to 6.0 Å, which take in those of longer bonds. Of the couplings, 7 are too small to tell from none, and taken as none. The fit misses the energies by 0.05 meV per spin, where those energies span 5.3 meV per spin. The spins are Cu 1.0 and Mn 3.0 μB, by the orders' net moments.", "The chief couplings in meV, each with the first atom's number of such neighbours and how their spins lie: Cu–Mn +0.90 (2 at 3.51 Å, parallel), −0.87 (4 at 3.64 Å, opposed); Cu–Cu −0.07 (2 at 4.90 Å, opposed); Mn–Mn +0.12 (2 at 4.90 Å, opposed), +0.16 (2 at 4.95 Å, parallel), +0.07 (2 at 5.19 Å, opposed), +0.13 (2 at 5.25 Å, opposed), +0.26 (2 at 5.33 Å, parallel).", "All of one atom's couplings add up to: Cu +5.45, Mn +5.52 meV. In such a sum each counts as positive where it favours this order. In the model, parallel spins lie 3.3 meV per spin above this order, with the structure held.", "In the model this order is stable against every small turn, so no spiral, canting or other order lies lower.", "In a classical Monte Carlo (UppASD) it orders at 15 K, against 21 K in mean field. The Curie–Weiss temperature is +1.1 K.", "Magnons, by UppASD's linear spin-wave theory without anisotropy: their band is 11 meV wide, and long waves travel at 1.1 km/s in the fastest direction and 0.89 in the slowest.", "With the same couplings, quantum spins that all had one S would have mean-field and Curie–Weiss temperatures (S + 1)/S times as large as these classical ones. But the model's moments differ in size, and if the real spins do too, no such factor holds.", "The remaining notes are on the crystal's structure and ground state.", "The crystal's relaxation began in space group R-3 with 8 atoms in the primitive cell, and didn't keep that symmetry.", "In rougher runs, whose k-points may differ, another magnetic order has nearly the lowest one's energy, and a gap in r²SCAN+U that is about 0.4 eV narrower."]}, "run_times": {"this_property": ["r²SCAN+U single point, 24 runs (spin-polarised): from 8 s (16 atoms, 60 k-points) to 30 s (32 atoms, 30 k-points) on 16 vCPUs (AMD EPYC), summing to 6.8 min.", "UppASD, classical Heisenberg Monte Carlo temperature scan with the model's ground state and spin waves (4 spins and 24 couplings per cell, supercells of some thousands of spins): 20 s on 16 vCPUs (AMD EPYC).", "Together these used 1.9 vCPU-hours."]}}